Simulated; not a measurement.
{"formula": "Pu(SO4)2", "space_group": "R3", "property": "magnetic ground state among collinear orders", "method": {"name": "r²SCAN+U (U = 1 eV on Pu)", "program": "dft", "known_error": "Our tests don't give its error for the magnetic order of a compound of Np or Pu, and it can choose the wrong order, or give one to a crystal that really has none."}, "notes": ["The moments are spins alone, and a site's is that within a sphere whose radius is about 0.4 of its atom's shortest bond.", "A label such as Pu1 counts that element's sites, in the structure's order.", "The values with spin–orbit coupling rest on a further run, with no atom moved and the spins started along c. All the others leave it out. A small change in an actinide's spin doesn't show that the coupling matters little.", "The moments on plutonium are the spins alone, without the orbital moment, which opposes the spin and is usually as large or larger. The real moments on plutonium, and their order, may be quite different, or they may vanish."], "caution": "Some of these results are doubtful; see the notes after them.", "values": {"magnetic_order": "ferromagnetic", "kind_of_order_is_decided_in_this_method": true, "net_moment_μB_per_formula_unit": 4.0, "magnetisation_T": 0.26, "site_moments_μB": {"Pu1": 3.58, "Pu2": 3.59, "Pu3": 3.61}, "with_spin_orbit": {"sizes_of_spin_moments_μB": {"Pu": 3.42}, "net_spin_moment_μB_per_formula_unit": 3.84}, "without_it_on_the_same_k_points": {"sizes_of_spin_moments_μB": {"Pu": 3.59}, "net_spin_moment_μB_per_formula_unit": 4.0}, "list_of_orders": [{"order": "parallel spins", "energy_meV_per_magnetic_atom": 0}, {"order": "spins opposed in none of the Pu2–Pu3 pairs at 4.96 Å, all of the Pu1–Pu2 pairs at 5.12 Å and none at 6.11 Å", "energy_meV_per_magnetic_atom": 0.6}, {"order": "spins opposed in 2/3 of the Pu2–Pu3 pairs at 4.96 Å, all of the Pu1–Pu2 pairs at 5.12 Å and 1/3 at 6.11 Å", "energy_meV_per_magnetic_atom": 0.8}, {"order": "spins opposed in all of the Pu2–Pu3 pairs at 4.96 Å, all of the Pu1–Pu2 pairs at 5.12 Å and all at 6.11 Å", "energy_meV_per_magnetic_atom": 0.8}]}, "structure": {"cell": {"a": 8.422, "c": 26.446}, "sites": [["Pu", "3a", 0, 0, 0], ["Pu", "3a", 0, 0, 0.1937], ["Pu", "3a", 0, 0, 0.4897], ["S", "9b", 0.0047, 0.2962, 0.0973], ["S", "9b", 0.047, 0.6632, 0.2574], ["O", "9b", 0.0559, 0.2219, 0.4312], ["O", "9b", 0.0653, 0.8377, 0.5447], ["O", "9b", 0.08, 0.2441, 0.1431], ["O", "9b", 0.0681, 0.2351, 0.052], ["O", "9b", 0.1147, 0.2598, 0.766], ["O", "9b", 0.1439, 0.7254, 0.9043], ["O", "9b", 0.1744, 0.7488, 0.6166], ["O", "9b", 0.1943, 0.7831, 0.2892]], "relaxed_in": "r²SCAN+U (U = 1 eV on Pu)", "starting_structure": "a guess, made by putting other elements into another crystal's structure, and relaxing or resizing it with learned potentials"}, "ground_state": {"method": "r²SCAN+U", "program": "dft", "energy_above_hull_meV_per_atom": 0}, "notes_on_the_results": {"notes": ["By their coarse meshes of k-points, the list's energies can be several meV off.", "The crystal's relaxation moved far from the starting structure.", "This is the lowest state found from 21 collinear starts. The list's distances and energies, per Pu, are from rougher runs with fewer k-points, on the structure relaxed from parallel spins. With the full k-points, and relaxed only where that promised a gain, the best other state lies 0.7 meV per Pu higher. The list leaves out further states, from +1.0 up.", "The electrons with a U may settle in several states, and this is the lowest that a search found in this cell."]}}